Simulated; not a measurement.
{"formula": "PdSbS", "space_group": "P2_13", "property": "electron–phonon coupling and superconductivity", "method": {"name": "Harmonic phonons and their coupling to the electrons by linear response in r²SCAN, without spin–orbit coupling, and then the isotropic Eliashberg equations, with an assumed μ* of 0.13, the conventional value (arXiv:cond-mat/9604124), which we take at the phonons' root mean square energy", "program": "dft", "known_error": "In our tests on 39 superconductors it gave 0.3 to 5.5 times the measured transition temperature, and typically 1.3 times, on 20 its λ was typically 1.5 times the value inferred from experiment, and a few metals that hardly superconduct, or don't, got transitions of up to 12 K."}, "notes": ["The mesh of phonons stands for a supercell 12 Å wide. The electrons' smearing of 0.4 eV, with which the phonons were calculated, can hide a weak charge-density wave.", "A transition temperature of zero means that none was found down to 0.1 K."], "values": {"electron_phonon_coupling_lambda": 0.28, "lambda_by_the_element_that_moves": {"Pd": 0.08, "Sb": 0.08, "S": 0.11}, "three_lowest_branches_share_of_lambda_percent": 11, "most_strongly_coupled_share_of_the_zone_that_gives_half_of_lambda_percent": 40, "superconducting_temperature_K": 0.0, "superconducting_temperature_at_other_mu_star_K": {"0.10": 0, "0.16": 0}, "superconducting_temperature_anisotropic_K": 0.0, "sommerfeld_coefficient_with_phonon_enhancement_mJ_per_K2_per_mol_of_formula_units": 3.0, "states_of_both_spins_at_fermi_level_per_eV_per_atom": 0.33, "plasma_energy_eV": 2.4, "root_mean_square_fermi_speed_1e6_m_per_s": 0.37, "coupling_weighted_logarithmic_mean_phonon_energy_meV": 18, "coupling_weighted_root_mean_square_phonon_energy_meV": 23, "lambda_times_mean_square_phonon_energy_meV2": 140, "phonon_energy_below_which_half_of_lambda_lies_meV": 21, "highest_phonon_energy_meV": 37}, "structure": {"cell": {"a": 6.244}, "sites": [["Pd", "4a", 0.0083, 0.0083, 0.0083], ["Sb", "4a", 0.3812, 0.3812, 0.3812], ["S", "4a", 0.6114, 0.6114, 0.6114]], "relaxed_in": "r²SCAN", "starting_structure": "a calculated one from the Materials Project"}, "ground_state": {"method": "r²SCAN", "program": "dft", "energy_above_hull_meV_per_atom": 0, "magnetic_order": "none"}, "notes_on_the_results": {"notes": ["With an eighth of the points on the mesh for the Fermi surface, λ comes out 14% higher. That is usually mostly the coarser mesh's own error, and no error bar. The full mesh's density of states is within 3% of the converged one. The phonons' own mesh wasn't refined."]}, "run_times": {"this_property": ["r²SCAN single point, 2 runs (12 atoms): 5 s (54 k-points) and 16 s (432 k-points) on 4 vCPUs (AMD EPYC).", "r²SCAN relaxation (12 atoms, 250 k-points, 2 steps): 16 s on 16 vCPUs (Intel Xeon).", "r²SCAN DFPT electron–phonon coupling with its ground state, Boltzmann resistivity and Eliashberg equations (12 atoms, 6×6×6 k-mesh, 2×2×2 q-mesh, 14×14×14 fine k- and q-mesh): 38 min on 60 vCPUs (AMD EPYC).", "Together these used 38 vCPU-hours."]}}